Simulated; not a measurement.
{"formula": "Ca2InCl5", "space_group": "Cmcm", "property": "electric field gradients and quadrupole couplings", "method": {"name": "r²SCAN+rVV10", "program": "dft", "known_error": "In our tests on 74 crystals, 83 quadrupole couplings of various elements lay typically 10% from the measured ones, and within 25% four times in five, though small ones can be far off."}, "notes": ["The gradients are for atoms at rest. Vzz is the tensor's principal value of largest size. A coupling is the size of eQVzz/h, for the isotope's tabulated quadrupole moment Q (Stone, IAEA, INDC(NDS)-0833, 2021). A site's number counts its element's sites in the structure's order.", "Spin–orbit coupling is left out, which can move the gradients at and beside In. In our tests it moved some heavy elements' by next to nothing, and Bi's in Bi₂Se₃ by over half.", "The remaining notes are on the crystal's structure and ground state.", "The gap of a halide in r²SCAN+rVV10 is typically 25 to 35% too narrow, by our tests."], "structure": {"cell": {"a": 5.421, "b": 12.534, "c": 13.43}, "sites": [["Ca", "8f", 0, 0.1468, 0.0609], ["In", "4c", 0, 0.4593, 0.25], ["Cl", "4c", 0, 0.2271, 0.25], ["Cl", "8f", 0, 0.0566, 0.623], ["Cl", "8f", 0, 0.3412, 0.5354]], "relaxed_in": "r²SCAN+rVV10", "starting_structure": "a calculated one from the Alexandria database"}, "values": {"sites": {"Ca": {"Vzz_1e21_V_per_m2": 0.88, "asymmetry": 0.11, "isotope": "43Ca", "quadrupole_coupling_size_MHz": 0.868, "highest_NQR_line_MHz": 0.186}, "In": {"Vzz_1e21_V_per_m2": 3.93, "asymmetry": 0.42, "isotope": "115In", "quadrupole_coupling_size_MHz": 73.4, "highest_NQR_line_MHz": 12.1}, "Cl1": {"Vzz_1e21_V_per_m2": -5.18, "asymmetry": 0.1, "Vzz_axis": "along a", "isotope": "35Cl", "quadrupole_coupling_size_MHz": 10.2, "highest_NQR_line_MHz": 5.12}, "Cl2": {"Vzz_1e21_V_per_m2": -1.03, "asymmetry": 0.37, "Vzz_axis": "at 45° to its shortest bond (to Ca)", "isotope": "35Cl", "quadrupole_coupling_size_MHz": 2.03, "highest_NQR_line_MHz": 1.04}, "Cl3": {"Vzz_1e21_V_per_m2": -4.4, "asymmetry": 0.51, "Vzz_axis": "at 86° to its shortest bond (to Ca)", "isotope": "35Cl", "quadrupole_coupling_size_MHz": 8.69, "highest_NQR_line_MHz": 4.53}}}, "ground_state": {"method": "r²SCAN+rVV10", "program": "dft", "energy_above_hull_meV_per_atom": 34, "magnetic_order": "none"}, "notes_on_the_results": {"notes": ["By Löwdin's projections, Cl1's p orbital along the axis of Vzz holds 1.91 electrons, and the two across it 1.81 each on average; Cl2's p orbital along the axis of Vzz holds 1.84 electrons, and the two across it 1.83 each on average; Cl3's p orbital along the axis of Vzz holds 1.89 electrons, and the two across it 1.82 each on average. These counts move charge from anions to cations, so they compare only between sites with like neighbours, and to about 0.03 electron. In our tests an imbalance of under 0.2 electron followed the gradient poorly."]}, "run_times": {"this_property": ["r²SCAN+rVV10 single point with electric field gradients (16 atoms, 80 k-points): 44 s on 4 vCPUs (Intel Xeon).", "r²SCAN+rVV10 single point (16 atoms, 80 k-points): 47 s on 4 vCPUs (Intel Xeon).", "Together these used 6.1 vCPU-minutes."]}}